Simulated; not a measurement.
{"formula": "Cu6SnGe", "space_group": "Pmm2", "property": "Mössbauer parameters", "of": {"nucleus": "119Sn"}, "method": {"name": "r²SCAN", "program": "dft", "known_error": "In our tests its isomer shifts missed 27 measured ones by 0.12 mm/s on average, and its splittings were typically a quarter off, and too large for tin(II)."}, "notes": ["The parameters are for atoms at rest. Velocities are for the γ ray of 23.87 keV. The splitting has the sign of eQVzz, for the excited level's tabulated quadrupole moment Q of −132 mb (Stone, IAEA, INDC(NDS)-0833, 2021).", "The isomer shift is against CaSnO₃ or SnO₂, from the density at the nucleus by a straight line that is fitted to the measured shifts of 27 sites. How well it ranks similar crystals hasn't been tested.", "Spin–orbit coupling is left out, which can move the gradients at and beside Sn. In our tests it moved some heavy elements' by next to nothing, and Bi's in Bi₂Se₃ by over half.", "The remaining notes are on the crystal's structure and ground state.", "r²SCAN puts grey tin, the reference for Sn, about 0.1 eV per atom too far below white tin, the metal (against the real difference in Mehl et al., arXiv:2010.07168). So a metal's formation energy can be about 0.1 eV too high for each Sn atom, as our fit to measured intermetallics also finds, with a wide scatter. That changes its energy above the hull only where elemental Sn is a competing phase."], "values": {"sites": {"Sn": {"isomer_shift_mm_per_s": 1.56, "quadrupole_splitting_mm_per_s": -0.21, "Vzz_1e21_V_per_m2": 2.53, "asymmetry": 0.24, "Vzz_axis": "along c"}}}, "structure": {"cell": {"a": 4.21, "b": 5.437, "c": 4.62}, "sites": [["Cu", "1a", 0, 0, 0], ["Cu", "1d", 0.5, 0.5, 0.3625], ["Cu", "2g", 0, 0.2362, 0.5], ["Cu", "2h", 0.5, 0.2351, 0.8228], ["Sn", "1b", 0, 0.5, 0.9927], ["Ge", "1c", 0.5, 0, 0.3304]], "relaxed_in": "r²SCAN", "starting_structure": "a calculated one from the Materials Project"}, "ground_state": {"method": "r²SCAN", "program": "dft", "energy_above_hull_meV_per_atom": 35, "magnetic_order": "none"}, "notes_on_the_results": {"notes": ["At Sn, a coarser mesh of k-points changes the quadrupole splitting by 0.02 mm/s.", "By Löwdin's projections, Sn's valence shell holds 1.52 s and 3.46 p electrons, of which the p orbital along the axis of Vzz holds 1.15 electrons, and the two across it 1.16 each on average. These counts move charge from anions to cations, so they compare only between sites with like neighbours, and to about 0.03 electron. In our tests an imbalance of under 0.2 electron followed the gradient poorly. In a few test crystals an s electron was worth about +3.6 mm/s of shift, and a p electron −0.4."]}, "run_times": {"this_property": ["r²SCAN single point with electric field gradients, 2 runs (8 atoms): 26 s (1,760 k-points) and 50 s (3,640 k-points) on 16 vCPUs (AMD EPYC).", "r²SCAN single point (8 atoms, 864 k-points): 75 s on 4 vCPUs (AMD EPYC).", "Together these used 25 vCPU-minutes."]}}